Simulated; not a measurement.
{"formula": "HoScO3", "space_group": "Pnma", "property": "orbital make-up of the electronic states", "method": {"name": "r²SCAN, with Löwdin's projections of the states", "program": "our DFT code", "known_error": "In our tests on 61 crystals, our DFT code and VASP agreed within 0.05 eV on a centre and 1 point on a share nine times in ten, but another choice of orbitals often changes a share by 10 to 60% of itself, and typically moves a centre by 0.1 eV, or by 0.3 for an early metal's d and 0.7 for a metal's p."}, "notes": ["Our DFT code projects the states on free atoms' orbitals, made orthogonal by Löwdin's method, and our own script averages over energy, so counts and shares are approximate.", "A shell's centre is the mean energy of the middle 80% of its filled states, over all its element's atoms, and its marks are the means around their 10% and 90% points. Its count includes its share of the bonds, so a formally empty shell has one too.", "What a shell has below the lowest energy that is counted, as in the 2s bands of N, O and F, is left out, so its count can be short.", "Energies are from the valence-band top, and states are counted down to −12 eV. A shell may have gaps between its marks, so its centre is a mean and needn't be a level. Weight in a distant band can pull a mark far out, and the centre too.", "The shares of the highest filled and the lowest empty state are means over any states that are degenerate with them. Those within 0.3 eV can differ, since a flatter band nearby can outweigh that state.", "The rest of the states lies in shells that aren't named, such as most elements' outer s, or in no orbital, as between the atoms. Most metals' empty p shells aren't projected on, so their neighbours' counts and shares take in part of that weight.", "The d shells of Ho and Sc are wide enough to take in part of the neighbours' states, so their weight in the filled states can be too high.", "The remaining notes are on the crystal's structure and ground state.", "Ho is calculated as trivalent, with its 4f electrons held in the core, so their moment and levels are left out. Its PAW file is pslibrary's, regenerated with an added f projector that was set by agreement with VASP.", "The gap in r²SCAN is usually too narrow, but the 4f levels that are left out, above all Pr's and Tb's, can really lie inside a wide gap, and make the real one narrower still."], "caution": "The crystal's structure or ground state is in some doubt; see the notes after the results.", "values": {"filled_shells": {"Ho 5d": {"electrons_per_atom": 1.2, "centre_eV": -2.29, "lower_mark_eV": -3.4, "upper_mark_eV": -0.9}, "Sc 3d": {"electrons_per_atom": 1.2, "centre_eV": -2.3, "lower_mark_eV": -3.4, "upper_mark_eV": -1.0}, "O 2p": {"electrons_per_atom": 5.0, "centre_eV": -1.68, "lower_mark_eV": -3.1, "upper_mark_eV": -0.5}}, "shares_within_0.3_eV_of_the_valence_band_top_percent": {"O 2p": 95, "Sc 3d": 1, "Ho 5d": 1, "the rest": 2}, "shares_within_0.3_eV_of_the_conduction_band_bottom_percent": {"Sc 3d": 73, "Ho 5d": 17, "O 2p": 7, "the rest": 2}, "shares_of_the_highest_filled_state_percent": {"O 2p": 97, "Ho 5d": 1, "the rest": 2}, "shares_of_the_lowest_empty_state_percent": {"Sc 3d": 87, "Ho 5d": 6, "O 2p": 5, "the rest": 1}}, "structure": {"cell": {"a": 5.691, "b": 7.894, "c": 5.388}, "sites": [["Ho", "4c", 0.064, 0.25, 0.4789], ["Sc", "4a", 0, 0, 0], ["O", "4c", 0.4416, 0.25, 0.6327], ["O", "8d", 0.1933, 0.5694, 0.6903]], "relaxed_in": "r²SCAN", "starting_structure": "a measured one from the Crystallography Open Database"}, "ground_state": {"method": "r²SCAN", "program": "our DFT code", "energy_above_hull_meV_per_atom": 21, "magnetic_order_without_4f_moments": "none"}, "notes_on_the_results": {"notes": ["The remaining notes are on the crystal's structure and ground state.", "Only estimates put some other structures of this formula higher, so one may still be lower. They rest on stored DFT results in VASP's r²SCAN, shifted by a fit to the scale of our DFT code's r²SCAN. Only the shift depends on structures that a learned potential relaxed."]}, "run_times": {"this_property": ["Our DFT code, r²SCAN single point with density of states (20 atoms, 100 k-points, 770-point k-mesh for the density of states): 24 s on 16 vCPUs (AMD EPYC)."]}}